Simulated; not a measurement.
{"formula": "ZnGeAs2", "space_group": "I-42d", "property": "point defect", "of": {"defect": "As on Zn's site"}, "method": {"name": "r²SCAN supercell at one k-point, searched from several starting structures in PBEsol, corrected for its size, and set against HSE06's band edges", "program": "VASP 6.6.1, with our DFT code for the band edges and the permittivity, and pydefect 0.10.1 for the correction", "known_error": "This sort of defect wasn't checked systematically, but donors' levels deeper than 0.1 eV were 0.4 eV from measured ones on average, and anion vacancies' 0.6 eV; formation energies were 0.5 eV off for Schottky and Frenkel pairs, nearly all in halides, and a like calculation of neutral oxygen vacancies was 0.8 eV off."}, "notes": ["Charges from +3 to −3 were calculated, in a supercell of 48 atoms whose images lie 10.6 Å apart. There, at one k-point, VASP relaxed 22 defect structures with PBEsol, and then, with r²SCAN, the best at each charge that the defect held. A relaxation stops, often at its first step in the second functional, once it is predicted to gain under 4 meV more in the first or 8 meV in the second, and that gain is counted. One that runs out of steps may have up to 50 meV left. The size correction (after Kumagai and Oba) uses a static permittivity of 15.0 to 15.5 by axis."], "caution": "Some of these results are doubtful; see the notes after them.", "values": {"host_band_gap_eV": 1.03, "stable_charges": [2, 1, -1], "further_charges_may_be_stable": true, "transition_levels": [{"charges": "+2/+1", "above_valence_band_eV": 0.14, "below_conduction_band_eV": 0.89}, {"charges": "+1/-1", "above_valence_band_eV": 0.93, "below_conduction_band_eV": 0.1}], "formation_energy_with_fermi_level_at_valence_band_top_eV": {"+2": 1.18, "+1": 1.32, "0": 2.25, "-1": 3.18, "-2": 4.6, "-3": 5.93}, "formation_energy_with_fermi_level_in_mid_gap_eV": 1.83, "growth_for_these_energies": {"favours_the_defect": "most", "chemical_potentials_from_elements_at_0_K_eV": {"As": 0.0, "Zn": -0.72}, "in_equilibrium_with": ["elemental As", "solid GeAs₂ from the Materials Project"]}, "opposite_growth": {"chemical_potentials_from_elements_at_0_K_eV": {"As": -0.41, "Zn": -0.09}, "in_equilibrium_with": ["elemental Ge", "solid Zn₃As₂ from the Materials Project"], "adds_to_formation_energy_eV": 1.04}, "unpaired_electrons": {"+2": 1, "+1": 0, "-1": 0}}, "structure": {"cell": {"a": 5.672, "c": 11.203}, "sites": [["Zn", "4a", 0, 0, 0], ["Ge", "4b", 0, 0, 0.5], ["As", "8d", 0.2509, 0.25, 0.125]], "relaxed_in": "r²SCAN", "starting_structure": "a measured one from the Crystallography Open Database"}, "ground_state": {"method": "r²SCAN", "program": "our DFT code", "energy_above_hull_meV_per_atom": 0, "magnetic_order": "none"}, "notes_on_the_results": {"notes": ["Aligned by the mean electrostatic potential, HSE06's valence-band top lies 0.18 eV below r²SCAN's, and its conduction-band bottom 0.24 eV above r²SCAN's, whose gap is 0.61 eV with the supercell's settings. Unless it is said below, a deep level stays put while those edges move, so its depth changes by that edge's shift.", "The level (+1/−1) takes more than one electron at once, but there the charge 0 lies 0.01 eV higher, so near that a negative U isn't shown.", "At a charge of +2, with one unpaired electron and 74% of the atoms' spin on five As, it has 4 As at 2.56 to 2.58 Å, where Zn had 4 As at 2.45 Å. At a charge of +1, it has 4 As at 2.57 to 2.63 Å, where Zn had 4 As at 2.45 Å. At a charge of −1, it has 1 Zn at 2.45 Å and 2 As at 2.48 Å, where Zn had 4 As at 2.45 Å, and lies 0.8 Å off the site, and one As atom has moved 1.1 Å away from the defect's site.", "At a charge of −3 it or the atoms near it can rearrange, but the best such structure that was found misses being stable by 0.68 eV where it comes nearest: it has 3 As at 2.43 to 2.79 Å and 1 Ge at 2.44 Å, where Zn had 4 As at 2.45 Å, and lies 1.6 Å off the site, and one As atom has moved 1.3 Å away from the defect's site.", "So near the valence-band top, and at so high a charge, (+2/+1) may not lie in the gap at all, given the error of the correction for the cell's size.", "These numbers aren't settled, and are only for information. With the Fermi level at the valence-band top, the formation energy came out at 1.42 eV at a charge of +3.", "The level (+2/+1) lies inside r²SCAN's own valence band, and would leave the gap if it moved with that edge to HSE06's. The level (+1/−1) lies so near the conduction-band bottom that the charge −1 may not be stable. Only the nearest neighbours are listed, so longer bonds may be left out.", "The remaining notes are on the crystal's structure and ground state.", "Only estimates put some other structures of this formula higher, so one may still be lower. They rest partly on a stored DFT result in our DFT code's r²SCAN+rVV10, shifted by a fit to the scale of our DFT code's r²SCAN, and partly on a structure that a learned potential relaxed, and DFT didn't.", "At its size, the gap in r²SCAN is typically 20 to 40% too narrow, by our tests, and can be under half the real one."]}, "run_times": {"this_property": ["Our DFT code, r²SCAN single point (8 atoms, 75 k-points): 9 s on 4 vCPUs (AMD EPYC).", "Our DFT code, HSE06 single point with band energies (8 atoms, 75 k-points, bands at 2 k-points): 41 s on 16 vCPUs (AMD EPYC).", "Our DFT code, r²SCAN single point with band energies (8 atoms, 5×5×5 k-mesh, bands at 4 k-points): 22 s on 4 vCPUs (AMD EPYC).", "Our DFT code, r²SCAN DFPT Γ-point phonons, permittivity and Born charges with their ground state (8 atoms, 200 k-points, 4,320-point k-mesh for the field's response in a reduced basis): 29 min on 32 vCPUs (Intel Xeon).", "pydefect, finite-size charge corrections, 25 runs: 2 to 3 s each on 4 vCPUs (AMD EPYC), summing to 52 s.", "Its runs, timed or not, include those on the perfect crystal, and any on an element, but not those behind its hull of competing phases."]}}